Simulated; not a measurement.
{"formula": "Ba3In2Se6", "space_group": "C2/c", "property": "relaxed structure and formation energy", "method": {"name": "r²SCAN+rVV10", "program": "dft"}, "notes": ["The hull is built from a list of measured and predicted phases of these elements, in the same method. Most of those were relaxed by a learned potential and then loosely by DFT, which in a few left the potential's cell as it was.", "A label such as Ba1 counts that element's sites, in the structure's order.", "The formation energy is relative to bcc Ba, fcc In and trigonal Se.", "Our list of phases has no other structure of this formula, so none was compared.", "The gap in r²SCAN+rVV10 is typically 20 to 30% too narrow, by our tests."], "structure": {"cell": {"a": 9.678, "b": 15.28, "c": 9.442, "beta": 90.11}, "sites": [["Ba", "4e", 0, 0.0408, 0.25], ["Ba", "8f", 0.0881, 0.3614, 0.0064], ["In", "8f", 0.18, 0.1597, 0.5868], ["Se", "8f", 0.0781, 0.1382, 0.9531], ["Se", "8f", 0.1697, 0.462, 0.3181], ["Se", "8f", 0.2199, 0.3172, 0.6776]], "relaxed_in": "r²SCAN+rVV10", "before_relaxation": {"source": "a guess, made by putting other elements into a known structure and scaling its cell", "space_group": "C2/c", "cell": {"a": 9.692, "b": 15.437, "c": 9.627, "beta": 91.81}, "sites": [["Ba", "4e", 0, 0.0369, 0.25], ["Ba", "8f", 0.096, 0.3612, 0.0099], ["In", "8f", 0.182, 0.1628, 0.5697], ["Se", "8f", 0.0619, 0.1414, 0.956], ["Se", "8f", 0.1806, 0.4524, 0.3338], ["Se", "8f", 0.2268, 0.307, 0.6689]]}}, "values": {"formation_energy_eV_per_atom": -1.642, "energy_above_hull_meV_per_atom": 36, "cohesive_energy_eV_per_atom": 4.2, "band_gap_eV": 2.35, "gap_is_direct": true, "least_direct_gap_eV": 2.35, "density_g_per_cm3": 5.31, "volume_Å3_per_atom": 31.73, "magnetic_order": "none", "dimensions_of_bonding": 3, "is_polar": false, "nearest_neighbours_Å": {"In–Se": 2.53, "Ba–Se": 3.25}, "neighbours": {"Ba1": "8 Se at 3.26 to 3.54 Å", "Ba2": "7 Se at 3.25 to 3.51 Å", "In": "4 Se at 2.53 to 2.70 Å [InSe₄, with angles of 98 to 121°]", "Se1": "1 In at 2.55 Å and 4 Ba at 3.25 to 3.45 Å", "Se2": "1 In at 2.53 Å and 4 Ba at 3.33 to 3.48 Å", "Se3": "2 In at 2.58 and 2.70 Å (82° apart) and 3 Ba (1 at 3.43, 1 at 3.51 and 1 at 3.54 Å)"}, "shortest_distances_of_other_pairs_Å": {"In–In": 3.49, "Ba–In": 3.85}, "lowest_mixture_of_other_formulas": [{"formula": "Ba2In2Se5", "space_group": "Pbca", "share_of_atoms": 0.818, "formation_energy_eV_per_atom": -1.519, "structure_is_from": "the Materials Project"}, {"formula": "BaSe", "space_group": "Fm-3m", "share_of_atoms": 0.182, "formation_energy_eV_per_atom": -2.395, "structure_is_from": "the Materials Project"}], "energy_above_that_mixture_meV_per_atom": 36}, "notes_on_the_results": {"notes": ["DFT reaches this structure both by itself and after a learned potential has taken the relaxation's first steps. No distortion of lower symmetry was looked for, except any that an order of spins or orbitals brings, so the crystal may be unstable against one.", "Through its 8 Se, Ba1 shares faces with 2 Ba, edges with 4 Ba and 4 In, and corners with 8 Ba and 2 In. Through its 7 Se, Ba2 shares a face with 1 Ba, edges with 5 Ba and 2 In, and corners with 6 Ba and 5 In. Through its 4 Se, In shares edges with 4 Ba and 1 In, and corners with 6 Ba.", "No moments survive from a start with parallel spins.", "The band gap is direct, at Γ."], "on_the_method": {"known_error": "On compounds with a large volume per atom in our tests, it missed measured formation enthalpies by 0.06 eV per atom and volumes by 1.7% on average. Its competing phases and elements may have used any of our builds. Put on one zero, their energies agreed within 0.13 meV per atom in nine of ten, but about one magnetic run in fifty ended in another state."}}, "run_times": {"relaxation_and_ground_state": ["The learned potential PET-MAD, first guess at the structure, which DFT may not use (22 atoms): 16 s on 4 vCPUs (AMD EPYC).", "r²SCAN+rVV10 single point, 3 runs (22 atoms): from 15 s (16 k-points, spin-polarised) to 17 s (63 k-points) on 16 vCPUs (AMD EPYC), summing to 48 s.", "r²SCAN+rVV10 relaxation, 2 runs (22 atoms): 15 s (16 k-points, 5 steps) and 18 s (8 k-points, 6 steps) on 16 vCPUs (AMD EPYC).", "r²SCAN+rVV10 single point with band energies, 2 runs (22 atoms, 16 k-points): 8 s (bands at 5 k-points) and 30 s (bands at 51 k-points) on 16 vCPUs (AMD EPYC).", "Together these used 33 vCPU-minutes."]}}